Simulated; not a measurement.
{"material": "amorphous HfSiO₄", "defect": "Ca in place of Hf", "method": "These results are calculated by density functional theory, in the hybrid HSE06 unless a key names another functional. The film is modelled by 6 periodic cells, with no surface, which were chosen from 8 for a low energy, a wide gap and few dangling bonds. First the learned potential PET-MAD-S 1.6 quenched them from the melt at about 70 K/ps, with springs to keep hot anions from pairing. r²SCAN then aged each by keeping whichever of over 100 local disturbances lowered it, and r²SCAN+rVV10 relaxed it to zero stress. Plain r²SCAN then relaxed its atoms once more. Each site is a random Hf atom of a cell. The film only relaxes about the defect, and isn't melted or annealed with it, so an impurity that was there during growth may be bonded otherwise. Our plane-wave PAW DFT code relaxed each charge at fixed volume and spin, first in r²SCAN (500 eV) from distorted starts and from the neighbouring charges' structures, and then in HSE06 (450 eV) from the best of those, at Γ. Spin–orbit coupling and zero-point motion are left out. Charged cells have Kumagai and Oba's correction, and vertical levels that of Gake et al., both in our own code, with the film's dielectric constants from perturbation theory in r²SCAN, at Γ in one to three of its cells.", "known_error": "In our tests, mostly on vacancies, H and main-group guests in oxides and nitrides, a site's thermodynamic level in HSE06 moved by 0.05 eV in VASP at the same structures (root mean square), by 0.2 in a cell four times as large, and by 0.2 with 60% more starts, which moved a mean of six sites by 0.1. Most hardly moved, and a few by 1 eV or more. Those starts moved HSE06's vertical levels by 0.4 eV, and formation energies in both HSE06 and r²SCAN by 0.2, apart from two sites in Si₃N₄. Where we compared them, HSE06's gaps of such cells lay from about 1.5 eV under measured ones (SiO₂ and AlN) to about 1 over (Nb₂O₅), so whether a level near an edge is in a real film's gap isn't settled.", "check_against_measurements": "In HSE06, eleven vertical levels in amorphous oxides were 0.9 eV from measured absorption, photoemission and detrapping energies (root mean square), which misses our bar of 0.6, though an absorption also has the attraction that these leave out. The error in a change was 1.2 eV, against 2.1 for predicting none. HSE06's thermodynamic levels in two silicate glasses failed against redox potentials in melts: under 80% of pairs were in order, and changes were worse than predicting none. A melt compensates each charge and these cells don't, and the errors follow the defect's charge, by about 1 eV for each unit.", "definitions": "A level is the Fermi level at which two relaxed charges are equal in energy, whatever barrier lies between them. A vertical level keeps the atoms of its first charge, and has no attraction between electron and hole. Each method's edges are its own highest filled and lowest empty levels of the same cell with nothing added. They can be tail states, and they and the film's own traps can lie on the miscoordinated atoms that a fast quench leaves. U is the level at which a charge gains an electron less that at which it loses one. It is given only at sites where every carrier is on or beside the defect, and the spin on the Ca changes in both steps with no bond between anions made or broken, so its mean needn't be the difference of the mean levels. A carrier counts as spread if under about half of it lies in a sphere of 15 atoms' volume. So small a cell can't hold a shallow, hydrogen-like state. A state with no unpaired electron is spin-restricted. Each method has its own state of each charge, which is the lowest that it found, except that one with a spread carrier has to be 0.7 eV lower to count, and one with a carrier trapped elsewhere 0.5 eV. Charges that weren't tried can be lower, as the film itself can trap further carriers. A bond is any contact within 0.45 Å of the covalent radii's sum that no third atom bridges at over 80°. Formation energies have the Fermi level at the method's own valence edge, and exchange atoms with fcc Ca and hcp Hf. They leave out what the glass itself gained, where undoing the defect shows a gain. If the Ca held all the change, its formal valence would be the charge plus 4. An atom's spin or share is that in its Voronoi cell.", "charges_tried": ["0", "−1", "−2"], "site": "3 of 6", "place_angstrom": [9.3, 8.92, 10.45], "bonds_of_the_Hf_that_was_there_in_r2scan": "O at 1.94, O at 2.03, O at 2.08, O at 2.09, O at 2.20, O at 2.49 Å", "the_host_cells_atoms_by_number_of_bonds_in_r2scan": {"Hf": {"5": 3, "6": 9, "7": 6}, "O": {"2": 35, "3": 35, "4": 2}, "Si": {"4": 18}}, "structure_before_relaxing_made_from_the_r2scan_host": {"lattice_angstrom": [[11.518, -0.113, 0.34], [-0.113, 11.461, 0.199], [0.34, 0.199, 11.289]], "positions_angstrom": {"Hf1": [7.66, 9.2, 2.18], "Hf2": [6.88, 6.23, 3.73], "Hf3": [9.66, 10.24, 7.6], "Hf4": [7.88, 3.55, 4.8], "Hf5": [10.28, 5.76, 9.98], "Hf6": [1.87, 8.16, 2.47], "Hf7": [10.61, 1.58, 5.61], "Hf8": [7.27, 6.75, 11.38], "Hf9": [7.3, 0.22, 5.04], "Hf10": [2.53, 3.62, 5.85], "Hf11": [1.2, 1.51, 1.29], "Hf12": [2.42, 6.29, 8.42], "Hf13": [11.29, 7.45, 7.28], "Hf14": [5.84, 5.38, 6.86], "Hf15": [1.48, 0.86, 7.5], "Hf16": [9.59, 0.59, 2.69], "Hf17": [4.98, 1.98, 6.75], "O18": [6.54, 9.59, 6.0], "O19": [5.34, 0.03, 6.17], "O20": [5.98, 5.49, 8.83], "O21": [7.21, 1.67, 10.68], "O22": [5.86, 9.75, 2.57], "O23": [10.62, 7.07, 11.47], "O24": [10.53, 7.1, 2.91], "O25": [0.44, 6.56, 8.76], "O26": [6.72, 6.99, 5.91], "O27": [11.37, 9.42, 6.47], "O28": [9.76, 3.47, 5.84], "O29": [6.53, 2.09, 5.36], "O30": [7.47, 4.14, 2.76], "O31": [2.27, 10.68, 8.38], "O32": [4.5, 3.94, 6.6], "O33": [4.78, 9.69, 8.24], "O34": [9.92, 5.5, 7.9], "O35": [4.1, 11.14, 3.84], "O36": [10.92, 6.75, 5.5], "O37": [9.6, 9.0, 1.24], "O38": [0.94, 3.48, 1.36], "O39": [8.79, 10.44, 9.35], "O40": [4.07, 6.64, 6.83], "O41": [8.59, 7.06, 9.86], "O42": [3.47, 5.2, 9.66], "O43": [3.64, 10.18, 10.57], "O44": [4.86, 0.98, 9.79], "O45": [3.94, 9.11, 5.83], "O46": [4.98, 6.28, 3.23], "O47": [0.95, 9.36, 3.75], "O48": [2.9, 8.11, 9.14], "O49": [2.88, 7.24, 4.4], "O50": [5.47, 6.03, 11.29], "O51": [6.28, 4.71, 4.91], "O52": [9.72, 2.86, 8.24], "O53": [4.51, 0.02, 1.01], "O54": [0.67, 8.42, 0.95], "O55": [7.76, 8.18, 4.07], "O56": [0.88, 2.35, 5.79], "O57": [3.36, 9.27, 2.07], "O58": [7.47, 6.99, 1.95], "O59": [11.11, 0.34, 1.5], "O60": [1.78, 7.71, 6.72], "O61": [3.01, 4.6, 4.2], "O62": [3.63, 1.87, 4.95], "O63": [3.06, 2.02, 7.4], "O64": [8.87, 5.54, 4.36], "O65": [5.37, 3.51, 10.48], "O66": [1.83, 4.95, 7.04], "O67": [8.08, 4.77, 0.2], "O68": [8.18, 10.69, 3.71], "O69": [2.5, 6.3, 2.16], "O70": [0.56, 1.94, 8.87], "O71": [9.82, 1.42, 10.4], "O72": [8.67, 0.18, 6.36], "O73": [10.49, 8.63, 8.75], "O74": [10.81, 3.91, 10.33], "O75": [2.63, 1.03, 11.13], "O76": [8.84, 8.62, 6.59], "O77": [10.95, 2.26, 3.45], "O78": [10.83, 11.32, 4.65], "O79": [7.52, 8.84, 11.43], "O80": [8.19, 11.25, 1.25], "O81": [11.07, 0.33, 7.19], "O82": [8.67, 1.66, 4.22], "O83": [1.79, 11.28, 5.4], "O84": [9.98, 4.26, 1.9], "O85": [8.54, 2.22, 1.32], "O86": [6.26, 2.34, 8.23], "O87": [11.47, 4.84, 3.86], "O88": [7.74, 4.32, 6.9], "O89": [2.12, 1.01, 2.9], "Si90": [3.19, 7.68, 5.93], "Si91": [7.57, 8.34, 5.68], "Si92": [10.4, 6.05, 4.17], "Si93": [11.27, 3.71, 2.73], "Si94": [9.3, 4.13, 7.3], "Si95": [10.69, 7.78, 1.45], "Si96": [8.47, 3.89, 1.51], "Si97": [5.95, 2.17, 9.79], "Si98": [3.33, 9.64, 9.08], "Si99": [4.42, 10.41, 2.42], "Si100": [5.05, 9.92, 6.68], "Si101": [5.02, 5.05, 10.07], "Si102": [3.41, 5.94, 3.43], "Si103": [0.46, 10.37, 4.87], "Si104": [4.0, 0.22, 10.91], "Si105": [8.57, 1.3, 11.39], "Si106": [2.99, 0.63, 4.18], "Si107": [10.66, 2.5, 9.55], "Ca108": [9.3, 8.92, 10.45]}}, "gap_in_hse06_ev": 6.04, "gap_in_r2scan_ev": 4.88, "levels": [{"charges": "0/−1", "above_valence_edge_in_hse06_ev": 2.39, "below_conduction_edge_in_hse06_ev": 3.65, "above_valence_edge_in_r2scan_ev": 1.52, "notes_on_hse06": ["Here the spin changes on the atoms beside the Ca, and hardly on the Ca itself."]}, {"charges": "−1/−2", "above_valence_edge_in_hse06_ev": 1.96, "below_conduction_edge_in_hse06_ev": 4.07, "above_valence_edge_in_r2scan_ev": 1.1, "notes_on_hse06": ["Here the spin changes on the atoms beside the Ca, and hardly on the Ca itself."]}, {"charges": "0/−2", "above_valence_edge_in_hse06_ev": 2.17, "below_conduction_edge_in_hse06_ev": 3.86, "above_valence_edge_in_r2scan_ev": 1.31}], "vertical_levels": [{"from_charge": "−1", "to_charge": "−2", "above_valence_edge_in_hse06_ev": 3.75, "below_conduction_edge_in_hse06_ev": 2.29}, {"from_charge": "−2", "to_charge": "−1", "above_valence_edge_in_hse06_ev": 0.47, "below_conduction_edge_in_hse06_ev": 5.56}], "states_in_hse06": [{"charge": "0", "unpaired_electrons": 0, "carriers": "on or beside the defect", "lowest_of_the_charges_tried_at_fermi_levels": "below 2.17 eV", "formation_energy_in_r2scan_ev": 4.77, "bonds_of_the_added_Ca": "O at 2.29, O at 2.31, O at 2.33, O at 2.62, O at 2.72, O at 2.82 Å", "new_bonds_between_anions": ["O39–O73 at 1.48 Å"], "other_minima": [{"uncorrected_energy_over_this_in_hse06_ev": 0.45, "unpaired_electrons": 0}], "unpaired_electrons_tried_in_either_method": [0, 2], "starts": {"HSE06": 2, "r²SCAN": 22}, "largest_force_ev_per_angstrom": 0.032, "relaxed_positions_of_atoms_that_moved_over_0.15_angstrom": {"Hf1": [7.58, 9.14, 2.04], "Hf3": [9.69, 10.27, 7.41], "Hf5": [10.22, 5.77, 10.14], "Hf7": [10.75, 1.71, 5.45], "Hf8": [7.38, 6.99, 11.23], "O22": [5.87, 9.86, 2.77], "O23": [10.72, 6.79, 11.74], "O24": [10.84, 7.08, 3.03], "O25": [0.35, 6.71, 8.78], "O35": [3.95, 11.09, 3.86], "O36": [11.01, 6.63, 5.57], "O37": [9.61, 8.94, 1.52], "O39": [9.49, 9.89, 9.36], "O41": [8.68, 6.91, 9.76], "O44": [4.78, 1.06, 9.9], "O50": [5.6, 6.15, 11.19], "O54": [0.57, 8.55, 0.88], "O70": [0.45, 1.76, 8.84], "O72": [8.44, 0.05, 6.48], "O73": [10.71, 9.19, 8.92], "O77": [11.04, 2.21, 3.33], "O79": [7.24, 8.94, 11.54], "O81": [11.03, 0.42, 7.0], "Ca108": [10.82, 10.53, 11.17]}}, {"charge": "−1", "unpaired_electrons": 1, "carriers": "on or beside the defect", "formation_energy_in_r2scan_ev": 6.29, "correction_included_in_hse06_ev": 0.33, "bonds_of_the_added_Ca": "O at 2.24, O at 2.24, O at 2.27, O at 2.39, O at 2.41, O at 2.75 Å", "atoms_with_most_spin": [{"atom": "O39", "spin": 0.89, "from_the_added_atom_angstrom": 2.2, "bonds": "Hf at 2.03, Ca at 2.24 Å"}], "unpaired_electrons_tried_in_either_method": [1], "starts": {"HSE06": 4, "r²SCAN": 11}, "largest_force_ev_per_angstrom": 0.035, "relaxed_positions_of_atoms_that_moved_over_0.15_angstrom": {"Hf3": [9.73, 10.18, 7.28], "Hf5": [10.24, 5.78, 10.12], "O22": [5.92, 9.98, 2.68], "O23": [10.65, 6.97, 11.67], "O24": [10.75, 7.06, 3.06], "O27": [11.43, 9.35, 6.28], "O36": [10.96, 6.61, 5.61], "O37": [9.62, 8.96, 1.59], "O39": [8.55, 10.4, 8.92], "O47": [1.1, 9.5, 3.61], "O55": [7.58, 8.16, 4.02], "O57": [3.5, 9.19, 2.03], "O73": [10.46, 8.82, 8.57], "O76": [8.89, 8.57, 6.34], "Ca108": [9.47, 9.18, 10.55]}}, {"charge": "−2", "unpaired_electrons": 0, "lowest_of_the_charges_tried_at_fermi_levels": "above 2.17 eV", "formation_energy_in_r2scan_ev": 7.39, "correction_included_in_hse06_ev": 0.99, "bonds_of_the_added_Ca": "O at 2.13, O at 2.26, O at 2.31, O at 2.42, O at 2.44 Å", "unpaired_electrons_tried_in_either_method": [0], "starts": {"HSE06": 2, "r²SCAN": 11}, "largest_force_ev_per_angstrom": 0.027, "relaxed_positions_of_atoms_that_moved_over_0.15_angstrom": {"O22": [5.93, 9.95, 2.82], "O23": [10.67, 6.93, 11.66], "O24": [10.74, 7.06, 3.04], "O27": [11.38, 9.38, 6.28], "O35": [3.94, 11.1, 3.83], "O36": [10.95, 6.64, 5.6], "O37": [9.61, 8.95, 1.57], "O39": [8.54, 10.62, 9.05], "O47": [1.09, 9.51, 3.62], "O57": [3.52, 9.15, 2.05], "O72": [8.76, 0.29, 6.17], "O73": [10.58, 8.86, 8.66], "O79": [7.35, 8.88, 11.62], "O82": [8.64, 1.69, 4.07], "Ca108": [9.34, 9.28, 10.5]}}]}